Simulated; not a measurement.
{"formula": "Dy2Cu(SO4)2(TeO3)2", "space_group": "P-1", "property": "surface energy and band edges", "of": {"face": "(0 1 0)", "termination": "O, with O at 0.17 Å and Te at 1.17 Å beneath it as cut"}, "method": {"name": "r²SCAN on a slab, with HSE06 for the band edges that are marked so", "program": "our DFT code", "known_error": "Magnets with a gap are untested, and on ten faces of other crystals ionisation energies were on average 0.8 eV too low in r²SCAN and 0.4 eV off in HSE06, and up to 1.7 and 1.1 too low."}, "notes": ["The slab was started in the crystal's magnetic order, and no other was tried at the face.", "The moments are sizes, for each element's outermost atoms, however deep those lie. Each is within a sphere whose radius is about 0.4 of its atom's shortest bond, so a change in that bond at the face changes the value by that alone.", "The cut breaks 5.0 Dy–O (2.31 Å) bonds per nm², for the two new faces together.", "The slab's atoms weren't shaken in DFT, so any distortion that orders the orbitals at the face may have been missed. In our tests with a U on six faces whose ions have a choice of orbitals, shaking lowered two surface energies, by 12 and 23%.", "The band edges leave out the 4f levels of Dy, which may really lie in the gap and set the ionisation energy or the affinity.", "The slab is bare and stoichiometric. A learned potential (PET-OMat) chose its cut and starting positions, from which r²SCAN relaxed it, with its middle held. A reconstruction may have been missed.", "The values leave out spin–orbit coupling.", "The remaining notes are on the crystal's structure and ground state.", "Dy is calculated as trivalent, with its 4f electrons held in the core, so their moment and levels are left out. Its PAW file is pslibrary's, regenerated with an added f projector that was set by agreement with VASP.", "The ground state's values with spin–orbit coupling are our DFT code's without it, plus the changes that VASP finds in r²SCAN, since our DFT code can't add it with our PAW files that hold 4f electrons in the core.", "r²SCAN can choose the wrong magnetic order, or give one to a crystal that really has none."], "caution": "The crystal's structure or ground state is in some doubt; see the notes after the results.", "values": {"surface_energy_J_per_m2": 0.36, "ionisation_energy_eV": 6.85, "electron_affinity_eV": 5.17, "ionisation_energy_hse06_eV": 8.34, "electron_affinity_hse06_eV": 4.01, "gap_at_face_eV": 1.68, "tensile_surface_stress_averaged_over_directions_N_per_m": 0.1, "outer_atoms_move_out_from_slab_middle_A": {"O": -0.17}, "moment_within_spheres_of_topmost_atoms_μB": {"Cu": 0.69}, "their_moment_within_spheres_in_the_crystal_μB": {"Cu": 0.69}}, "structure": {"cell": {"a": 5.159, "b": 7.832, "c": 8.118, "alpha": 62.38, "beta": 74.08, "gamma": 85.28}, "sites": [["Dy", "2i", 0.066, 0.2501, 0.5209], ["Cu", "1a", 0, 0, 0], ["Te", "2i", 0.4926, 0.7273, 0.1531], ["S", "2i", 0.257, 0.7459, 0.7504], ["O", "2i", 0.1413, 0.743, 0.9371], ["O", "2i", 0.1485, 0.5837, 0.7385], ["O", "2i", 0.1763, 0.921, 0.5934], ["O", "2i", 0.2524, 0.9275, 0.1569], ["O", "2i", 0.2536, 0.5591, 0.3888], ["O", "2i", 0.2708, 0.1866, 0.7562], ["O", "2i", 0.4469, 0.2599, 0.287]], "relaxed_in": "r²SCAN", "starting_structure": "a measured one from the Crystallography Open Database", "slab": {"atoms": 126, "thickness_A": 20.8, "surface_cell": {"a": 8.12, "b": 10.32, "gamma": 74.1}}}, "ground_state": {"method": "r²SCAN", "program": "our DFT code", "energy_above_hull_meV_per_atom": 0, "magnetic_order_without_4f_moments": "antiferromagnetic"}, "notes_on_the_results": {"notes": ["The remaining notes are on the crystal's structure and ground state.", "Without a U, the gap in r²SCAN of a compound with moments on an open d shell can be several times too narrow."]}, "run_times": {"this_property": ["The learned potential PET-OMat, first guess at the structure, which DFT may not use (42 atoms): 21 s on 4 vCPUs (AMD EPYC).", "The learned potential PET-OMat, screening and relaxations of candidate slabs, 4 runs: from 4.2 min (at most 96 atoms, 1 face) to 25 min (at most 200 atoms, 9 faces) on 16 vCPUs (AMD EPYC), summing to 42 min.", "Our DFT code, r²SCAN relaxation in a fixed cell, 8 runs (spin-polarised, cell with vacuum): from 94 s (84 atoms, 4 k-points, 6 steps) to 6.9 min (126 atoms, 9 k-points, 7 steps) on 16 vCPUs (AMD EPYC), summing to 25 min.", "Our DFT code, r²SCAN single point, 16 runs (spin-polarised): from 24 s (42 atoms, 24 k-points) to 5.6 min (126 atoms, 12 k-points, cell with vacuum) on 16 vCPUs (AMD EPYC), summing to 22 min.", "Our DFT code, r²SCAN single point with band energies, 5 runs (spin-polarised): from 18 s (42 atoms, 18 k-points, bands at 1 k-point) to 7.0 min (126 atoms, 12 k-points, bands at 17 k-points, cell with vacuum) on 16 vCPUs (AMD EPYC), summing to 20 min.", "Our DFT code, HSE06 single point with band energies (42 atoms, 18 k-points, bands at 2 k-points, spin-polarised): 9.3 min on 32 vCPUs (AMD EPYC).", "Our DFT code, HSE06 single point, 2 runs (84 atoms, 4 k-points, spin-polarised, cell with vacuum): 90 min to 1.9 h each on 32 vCPUs.", "Our DFT code, HSE06 single point, unfinished, 2 runs (84 atoms, spin-polarised, cell with vacuum): 5.0 h (4 k-points) and 5.0 h (6 k-points) on 32 vCPUs (AMD EPYC).", "Together these used 462 vCPU-hours.", "These runs were for 4 cuts of its faces together."]}}